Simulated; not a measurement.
{"formula": "BaS2", "space_group": "C2/c", "property": "point defect", "of": {"defect": "N on S's site"}, "method": {"name": "HSE06 supercell at one k-point, with the atoms held where r²SCAN+rVV10 left them after a search in PBEsol, and corrected for its size", "program": "VASP 6.6.1, with our DFT code for the band gap and the permittivities, and pydefect 0.10.1 for the correction", "known_error": "Only two deep acceptors' levels were checked, which were 0.06 and 0.13 eV deeper than measured."}, "notes": ["Charges from +1 to −1 were calculated, in a supercell of 48 atoms whose images lie 9.5 Å apart. There, at one mean-value k-point, away from Γ, VASP relaxed ten defect structures with PBEsol, and then, with r²SCAN+rVV10, the best at each charge that the defect held. A relaxation stops, often at its first step in the second functional, once it is predicted to gain under 4 meV more in the first or 8 meV in the second, and that gain is counted. One that runs out of steps may have up to 50 meV left. The size correction (after Kumagai and Oba) uses a static permittivity of 8.1 to 10.0 by axis.", "Each charge's spin was chosen at a k-point that splits degenerate levels, and in PBEsol unless another came close there, so a higher one may be the true one. Only the nearest neighbours are listed, so longer bonds may be left out.", "The remaining notes are on the crystal's structure and ground state.", "The gap in r²SCAN+rVV10 is typically 20 to 30% too narrow, by our tests."], "caution": "Some of these results are doubtful; see the notes after them.", "structure": {"cell": {"a": 9.302, "b": 4.739, "c": 9.03, "beta": 118.32}, "sites": [["Ba", "4e", 0, 0.1437, 0.25], ["S", "8f", 0.1612, 0.353, 0.0221]], "relaxed_in": "r²SCAN+rVV10", "starting_structure": "a measured one from the Crystallography Open Database"}, "values": {"host_band_gap_eV": 2.71, "stable_charges": [1, 0, -1], "transition_levels": [{"charges": "+1/0", "above_valence_band_eV": 1.06, "below_conduction_band_eV": 1.64}, {"charges": "0/-1", "above_valence_band_eV": 2.09, "below_conduction_band_eV": 0.62}]}, "ground_state": {"method": "r²SCAN+rVV10", "program": "our DFT code", "energy_above_hull_meV_per_atom": 6, "magnetic_order": "none"}, "notes_on_the_results": {"notes": ["VASP then ran HSE06 on three of the defect's structures and on the perfect cell, with the atoms held. Those are the states that were stable in r²SCAN or might become so, and the hybrid hasn't tested any other charge. The valence-band top is the perfect cell's highest level, moved by r²SCAN's step from its k-point to the true top, and the gap of 2.7 eV is HSE06's by our DFT code.", "As the Fermi level rises through the gap, the defect's charge goes from +1 to 0, then −1. (+1/0) lies 1.06 eV above the valence-band top and 1.64 eV below the conduction-band bottom. (0/−1) lies 2.09 eV above the valence-band top and 0.62 eV below the conduction-band bottom.", "Counting from the valence-band top, the study from r²SCAN+rVV10's energies, in the same gap, has (+1/0) at 0.97 eV; (0/−1) at 1.88 eV.", "At a charge of −1, it has 1 S at 1.71 Å, where S had 1 S at 2.11 Å, and lies 0.3 Å off the site. At a charge of 0, with one unpaired electron and 71% of the atoms' spin on one N, it has 1 S at 1.65 Å, where S had 1 S at 2.11 Å, and lies 0.5 Å off the site. At a charge of +1, with two unpaired electrons and 67% of the atoms' spin on one N, it has 1 S at 1.58 Å, where S had 1 S at 2.11 Å, and lies 0.6 Å off the site.", "In the study in r²SCAN, the last electron at a charge of −1 is bound hardly more deeply, if at all, than one that traps itself in the perfect crystal, which gains 0.87 eV with its self-interaction avoided. So it may belong or pass to the host, and that charge may not be stable. HSE06 often makes so wide a gap too narrow, by a few tenths of an eV or, in the widest, by over 2 eV, so levels may lie further from one edge or both than is given, and one just inside the true gap may be missed.", "The remaining notes are on the crystal's structure and ground state.", "Learned potentials relaxed some other structures of this formula and put them higher, and DFT didn't calculate them, so one may still be lower."]}, "run_times": {"this_property": ["Our DFT code, r²SCAN single point, 2 runs (6 atoms): 5 s (64 k-points) and 9 s (240 k-points) on 4 vCPUs (AMD EPYC).", "Our DFT code, r²SCAN single point with band energies, 3 runs (6 atoms): from 6 s (64 k-points, bands at 20 k-points) to 10 s (64 k-points, bands at 103 k-points) on 4 vCPUs (AMD EPYC), summing to 23 s.", "Our DFT code, HSE06 single point with band energies (6 atoms, 64 k-points, bands at 2 k-points): 34 s on 16 vCPUs (AMD EPYC).", "Our DFT code, r²SCAN DFPT Γ-point phonons, permittivity and Born charges with their ground state (6 atoms, 98 k-points, further k-points of its own for the field's response): 12 s on 16 vCPUs (AMD EPYC).", "pydefect, finite-size charge corrections, 11 runs: 2 to 3 s each on 4 vCPUs (AMD EPYC), summing to 23 s.", "Its runs, timed or not, include those on the perfect crystal, and the semilocal search for the defect's structures."]}}